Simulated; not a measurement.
{"material": "amorphous Ge₄₆Sb₁₉As₅Te₃₀", "nominal_atomic_percent": {"As": 5.0, "Ge": 46.0, "Sb": 19.0, "Te": 30.0}, "how_its_cells_were_made": "A learned potential (a NEP) cooled 6 melts of about 100 atoms (starting temperature 1200 K) at 0.7 K/ps, under 0.3 GPa, and another, PET-MAD, annealed them. VASP, in r²SCAN+rVV10 without spin, then relaxed each glass's atoms and volume at 0 K. The melts were cooled under a load, which was chosen to bring six trial glasses near their measured densities. So fast a quench leaves more disorder than a real glass has, and the composition may really crystallise or unmix.", "cell": "Number 2 of 6. One cell's values scatter about the glass's.", "atoms_in_the_cell": {"As": 5, "Ge": 46, "Sb": 19, "Te": 30}, "structure": {"method": "A learned potential's quench, last relaxed in r²SCAN+rVV10 by our DFT code.", "cubic_cell_side_angstrom": 14.29, "positions_angstrom": {"As": [[1.38, 9.28, 9.23], [9.95, 12.56, 6.76], [4.08, 6.29, 7.02], [7.79, 9.79, 13.25], [12.6, 6.49, 8.4]], "Ge": [[7.88, 9.16, 6.72], [11.99, 2.66, 3.63], [2.9, 2.85, 1.77], [5.71, 11.22, 13.45], [8.14, 12.98, 8.32], [3.16, 0.37, 4.67], [13.48, 11.61, 0.01], [2.77, 2.2, 12.15], [10.85, 0.32, 10.62], [8.92, 9.5, 2.68], [14.12, 5.93, 2.99], [1.73, 5.55, 7.34], [11.18, 4.39, 14.13], [5.48, 7.01, 9.37], [3.27, 8.07, 10.2], [6.07, 2.59, 6.01], [7.3, 10.07, 4.51], [5.38, 1.28, 8.12], [0.42, 7.69, 7.66], [8.61, 2.19, 6.23], [10.46, 7.0, 5.08], [13.95, 7.36, 14.04], [6.72, 2.31, 13.68], [12.2, 0.25, 4.38], [13.41, 4.33, 4.74], [11.43, 9.16, 5.72], [2.59, 10.77, 7.55], [0.56, 1.23, 13.25], [5.5, 8.44, 4.03], [7.28, 8.44, 0.95], [11.52, 13.61, 8.36], [11.83, 5.34, 6.3], [12.51, 2.86, 1.25], [3.03, 4.31, 3.84], [7.62, 6.01, 0.29], [10.36, 7.37, 2.65], [9.75, 0.47, 13.93], [1.39, 3.85, 5.56], [4.56, 1.02, 10.76], [8.25, 6.82, 6.08], [4.96, 4.71, 5.32], [2.02, 8.79, 13.6], [0.4, 13.0, 10.39], [9.62, 5.32, 1.52], [10.33, 7.32, 9.09], [12.46, 5.92, 12.59]], "Sb": [[12.89, 11.38, 9.18], [12.84, 8.12, 2.13], [8.2, 5.59, 11.96], [6.47, 12.63, 4.3], [8.34, 5.53, 8.41], [3.19, 8.19, 5.37], [9.48, 3.61, 3.56], [3.0, 12.58, 1.7], [3.61, 11.99, 4.47], [8.35, 11.24, 10.36], [12.92, 4.45, 10.15], [9.08, 11.46, 0.7], [10.17, 9.8, 8.0], [2.38, 6.73, 2.96], [10.44, 3.55, 7.72], [4.12, 4.72, 12.39], [9.45, 0.01, 4.81], [14.04, 9.04, 5.4], [6.79, 6.07, 3.97]], "Te": [[6.05, 7.41, 12.06], [8.43, 1.49, 1.93], [6.61, 13.08, 11.68], [5.49, 4.44, 0.72], [6.19, 3.26, 10.96], [11.03, 10.96, 3.85], [0.85, 10.84, 2.07], [1.35, 4.0, 9.45], [13.89, 9.57, 12.5], [3.68, 10.24, 11.72], [8.09, 1.25, 8.9], [5.94, 9.53, 8.45], [10.01, 2.81, 12.47], [1.45, 0.67, 2.64], [5.4, 1.45, 3.69], [4.43, 0.77, 13.75], [2.68, 13.02, 9.18], [1.23, 12.87, 12.95], [6.73, 12.86, 1.39], [0.16, 11.62, 6.54], [0.52, 4.21, 0.95], [1.8, 6.64, 11.94], [2.21, 1.62, 6.81], [5.68, 12.97, 7.37], [13.51, 1.09, 10.8], [12.65, 1.19, 6.91], [10.93, 12.05, 11.55], [12.28, 0.32, 0.56], [10.51, 7.61, 11.78], [4.78, 9.04, 1.58]]}}, "density": {"method": "The volume that VASP's r²SCAN+rVV10 gave after the learned potential's quench.", "known_error": "It was about 4% under the measured density in 32 chalcogenide glasses and films.", "g_per_cm3": 5.61}, "thermal_conductivity": {"method": "Calculated by the harmonic theory of Allen and Feldman, in r²SCAN+rVV10 without spin, by our plane-wave PAW DFT code. That relaxed the cell's atoms again at its volume, to 0.003 eV/Å, and found its force constants by perturbation theory, at 300 eV and Γ. They were interpolated to 4×4×4 wavevectors. The long-ranged forces of the Born charges are left out in this cell, where the filled and empty levels at that k-point, which may be a defect's, lie within 0.5 eV, and the levels there are smeared by 0.05 eV. A mode's diffusivity sums its couplings to the others by the heat flux, and we gave that sum's delta function a Gaussian's standard deviation of 0.37 meV, which is four spacings of the lower half of the modes. The modes have Bose–Einstein statistics, and the structure is frozen at every temperature. Anharmonicity, the long free paths of sound waves, any electrons' heat and a film's interfaces are left out.", "known_error": "It usually reads low, and it failed its check on changes. For about 35 chalcogenide glasses and films at room temperature, it gave a median of about 0.75 of the measured value, and 0.6 to 1.15 for eight in ten. Most bulk selenides read about 0.7, as did Ge₂Sb₂Te₅, the best-measured film, while one laboratory's films and two Te-rich glasses mostly read high. It followed the changes among bulk Ge–Ga–Se glasses, but among like tellurides it did worse than assuming none. Other temperatures are unchecked, and many such glasses soften or crystallise below 600 K.", "at_300_k_w_per_m_k": 0.174, "along_x_y_and_z_at_300_k_w_per_m_k": [0.192, 0.156, 0.173], "by_temperature_w_per_m_k": {"100 K": 0.159, "150 K": 0.168, "200 K": 0.171, "250 K": 0.173, "300 K": 0.174, "400 K": 0.175, "500 K": 0.175, "600 K": 0.175}}, "run_times": ["r²SCAN+rVV10 relaxation, perturbation theory and Allen–Feldman sums in our DFT code (100 atoms): 1,171 s on 16 vCPUs (AMD EPYC)."]}